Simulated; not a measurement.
{"series": "Loss of OMe2 from Hf(OMe2)Z4 as a neutral molecule, in the gas", "what_changes": "the ligand Z, which stays", "about": "These values are gathered from the members' own records, and the series may have further members that aren't given here. A pair of members is compared in the methods that have both. The methods disagree on it if two put it in opposite orders, each by more than any stated margin, and it's otherwise too close to tell if one is within that margin. Signs are counted likewise. A percentage is null where the mean size is within the margin. Agreement between methods doesn't show that they're right.", "quantities": [{"quantity": "the reaction's enthalpy at 298 K, in kJ/mol", "methods_and_checks": ["Single points, in Gaussian bases, on PBE0-D3(BJ) structures, with shared vibrational and spin–orbit terms. CCSD(T) is in a triple-zeta basis, with MP2's correction to quadruple zeta. A member may never have been made. The check that follows covers only the members that are marked as within it. On 25 measured binding enthalpies of neutral ligands (mostly CO on transition metals, and amines and ethers on group 13), ωB97M-V is off by a mean of 13 kJ/mol (12%), and misses the marks that were set beforehand."], "members": [{"member": "HfF4(OMe2) (Z = F)", "ωB97M-V": 88.3, "PBE0-D3(BJ)": 77.5, "r²SCAN-D4": 83.7, "ωB97M(2)": 90.5, "CCSD(T)": 91.1}, {"member": "HfCl4(OMe2) (Z = Cl)", "ωB97M-V": 74.1, "PBE0-D3(BJ)": 64.6, "r²SCAN-D4": 65.6, "ωB97M(2)": 76.2, "CCSD(T)": 76.0}, {"member": "Hf(NMe2)4(OMe2) (Z = NMe2, dimethylamido)", "ωB97M-V": 46.6, "PBE0-D3(BJ)": 35.5, "r²SCAN-D4": 38.8, "ωB97M(2)": 45.6}, {"member": "Hf(OMe)4(OMe2) (Z = OMe, methoxo)", "ωB97M-V": 49.3, "PBE0-D3(BJ)": 39.1, "r²SCAN-D4": 46.1, "ωB97M(2)": 49.7, "CCSD(T)": 49.7}], "agreement": {"margin": 4.0, "all methods": {"on_each_member's_sign": {"agree": 4, "disagree": 0}, "on_each_pair's_order": {"agree": 5, "disagree": 0, "too_close_to_tell": 1}}, "PBE0-D3(BJ) against ωB97M-V": {"on_each_member's_sign": {"agree": 4, "disagree": 0}, "on_each_pair's_order": {"agree": 5, "disagree": 0, "too_close_to_tell": 1}, "mean_difference": -10.4, "mean_absolute_difference_as_percent_of_the_mean_size": 16.1, "mean_absolute_difference_in_changes_between_members_as_percent_of_their_mean_size": 3.6}, "r²SCAN-D4 against ωB97M-V": {"on_each_member's_sign": {"agree": 4, "disagree": 0}, "on_each_pair's_order": {"agree": 5, "disagree": 0, "too_close_to_tell": 1}, "mean_difference": -6.02, "mean_absolute_difference_as_percent_of_the_mean_size": 9.3, "mean_absolute_difference_in_changes_between_members_as_percent_of_their_mean_size": 12.7}, "ωB97M(2) against ωB97M-V": {"on_each_member's_sign": {"agree": 4, "disagree": 0}, "on_each_pair's_order": {"agree": 5, "disagree": 0, "too_close_to_tell": 1}, "mean_difference": 0.925, "mean_absolute_difference_as_percent_of_the_mean_size": 2.2, "mean_absolute_difference_in_changes_between_members_as_percent_of_their_mean_size": 7.5}, "CCSD(T) against ωB97M-V": {"on_each_member's_sign": {"agree": 3, "disagree": 0}, "on_each_pair's_order": {"agree": 3, "disagree": 0}, "mean_difference": 1.7, "mean_absolute_difference_as_percent_of_the_mean_size": 2.4, "mean_absolute_difference_in_changes_between_members_as_percent_of_their_mean_size": 6.2}}}, {"quantity": "the length of the bond that breaks, in Å", "methods_and_checks": ["Relaxed in PBE0-D3(BJ), in the DFT code. On 33 measured gas-phase bond lengths, PBE0-D3(BJ) is off by a mean of 0.009 Å (0.5%), and passes the marks that were set beforehand."], "members": [{"member": "HfF4(OMe2) (Z = F)", "PBE0-D3(BJ)": 2.342}, {"member": "HfCl4(OMe2) (Z = Cl)", "PBE0-D3(BJ)": 2.354}, {"member": "Hf(NMe2)4(OMe2) (Z = NMe2, dimethylamido)", "PBE0-D3(BJ)": 2.504}, {"member": "Hf(OMe)4(OMe2) (Z = OMe, methoxo)", "PBE0-D3(BJ)": 2.39}]}]}